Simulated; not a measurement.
{"title": "A matched pair for the selective deposition of Ni: NiCp₂, with BuSH as the inhibitor, on TiN(100) and on SiO₂", "precursor": "NiCp₂ [bis(cyclopentadienyl)nickel]", "inhibitor": "BuSH [butanethiol]", "co-reactant": "H₂ [hydrogen]", "series": ["Selective deposition: NiCp₂ [bis(cyclopentadienyl)nickel], after BuSH [butanethiol], on two surfaces. The first is each member in turn, and the second is amorphous SiO₂ with 4.1 OH per nm²", "Selective deposition: each precursor, after BuSH [butanethiol], on two surfaces. The first is bare TiN(100), and the second is amorphous SiO₂ with 4.1 OH per nm²"], "method": "Plane-wave PAW DFT, on periodic slabs. Learned potentials quenched any glass and proposed the poses and paths, and r²SCAN+rVV10 refined the lowest, so it gives the structures, bond lengths and charges. The other functionals' energies are single points on those structures, with hybrids only where the slab has a gap. A lower pose or path may exist, and only a few sorts of first reaction were searched. On a layer those were up to three sorts at what is left of the surface, and one attack on the inhibitor.", "known_errors": "Such calculations failed our test of whether they predict a measured selectivity. A kinetic rule, which we fixed beforehand, turned their energies into a call of growth on one surface, on the other, or with no selectivity. It was right for 22 of 50 published cases (44%), where always saying “no selectivity” is right for 25. Of the 25 selective cases it got 6 and had 3 backwards, and it called 9 of the other 25 selective. Where all the functionals agreed it was right for 19 of 38. On 24 further cases it got 11, as does that same guess. This tests the slabs, the energies and that rule together, and says nothing of any one energy's accuracy. The simpler comparisons of rates that are given here weren't tested themselves, and neither they nor the methods' agreement should be read as a forecast of whether or where a film grows. Each surface is one small, ideal patch, which is taken to stay as it is. A rate is that of the most reactive site that was found, however scarce, so a face with few such sites can seem as reactive as one with many. Steps, grain boundaries, dirt, later reactions, the precursor's decomposition in the gas and the growth of nuclei are left out, so a ratio of first steps' rates isn't a film's selectivity. This method's transition states missed our check against measurements: r²SCAN+rVV10 put 18 of 19, mostly of small molecules on silicon and metals, lower against the gas than experiments do, and was off by 0.38 eV on average (76% of their mean size, or 3.7 decades in a rate at 250 °C), and rev-vdW-DF2 by 0.30 eV (59%). A second check judged r²SCAN+rVV10's mean errors by pass marks that we fixed beforehand. Its measurements are mostly of small molecules, and its desorptions mostly of weakly bound ones, near 200 K. The 55 free-energy barriers to desorption from metals were 22% off, mostly too high, which passes, but is no better than guessing one value for all (rev-vdW-DF2 was 30% off, mostly too low, and misses). Without Au and Ag r²SCAN+rVV10's error is 32%, which would miss. The 31 on bare oxides and graphite were 18% off, which passes (rev-vdW-DF2 was 29% off, and misses). The 20 prefactors of desorption were 1.5 decades off, mostly too high, which only just passes, but is no better than guessing one value for all. The 16 free-energy barriers to a first reaction on metals were 26% off, mostly too low, which misses (rev-vdW-DF2 was 26% off, mostly too low, and misses). The 14 free-energy barriers to a layer's decomposition on metals were 51% off, mostly too high, which misses, and is no better than guessing one value for all (rev-vdW-DF2 was 50% off, and misses). The worst was four times too high, in a perfect layer that left its fragments no free site, and 3 more layers gave no value. The 10 chances that a precursor reacts at a collision were 4.2 decades off, too high in 8, which misses, and is no better than guessing one value for all (rev-vdW-DF2 was 4.0 decades off, too high in 8, and misses). About half of those references are our estimates from the dose that saturates a face, whereas the calculation is for its best site. The 12 chances that H₂ or CH₄ reacts at a collision with a metal were 1.6 decades off, too high in 12, which passes (rev-vdW-DF2 was 1.0 decades off, too high in 10, and passes). The 43 full layers' densities were 27% off, which misses. On metals the outcome was right for 42 of 43 molecules that react on heating, and 18 of 27 that leave whole, which misses. Another 5 of its slowest cases hadn't ended. No rate was checked for a precursor of Mo, Ru or Hf, on a native oxide, or for any precursor on a layer. The SiO₂ slab isn't in its lowest form. The values here count from the slab as it was prepared, unless they say otherwise.", "definitions": "Energies are electronic ones, in eV, with no zero-point term. A binding energy, a top and a reaction energy count from the surface and the molecule apart, and are negative where they lie lower. A reaction's top is its highest saddle, or what stands in for one, and its products may lie higher still. Its barrier is that top above the whole molecule's bound state, as it's given. No barrier was searched between that state and the gas or a path's start, so the desorption barrier is taken as the binding's size. A reaction's values are those of the site where its path was followed, and its product may lie lower at another. A table of the fastest reaction's rates takes each method's own fastest at each temperature. But on a layer each reaction's way in from the gas was followed too, and gives the top where it's the harder step. A layer's loss counts from the intact layer, with any co-reactant apart. It's that of one of the better-held molecules, so a weaker one may go sooner, and the last ones later. A method that has no value for it is given r²SCAN+rVV10's in the fates. Those and the uptakes are a freshly dosed layer's, before any co-reactant. A star marks what is bound to the surface, and ·H a molecule or ligand that has taken up a hydrogen.", "rates": {"about": "Rates are by transition-state theory, from each named method's energies on r²SCAN+rVV10's structures, with a value for each temperature. The spread is the range of the methods' logarithms. rev-vdW-DF2 and optB88-vdW are close kin, so their agreement shows little. Gases are ideal, with their translation, rigid rotation, symmetry number and spin. Calculated vibrations are r²SCAN+rVV10's harmonic ones, of the whole molecule and of the surface's light atoms that it engages. A small imaginary one counts as real, and any under 50 cm⁻¹ is raised to that. Estimated vibrations come from a rule of ours, which turns a gas's rigid motions into soft vibrations and is fitted to calculated ones, so their prefactors are only typical ones. On 919 calculated states, most of them outside that fit, it misses the free energy's thermal part by 12% on average (about 13-fold in a rate at 280 °C), and by far more with bulky ligands, so it's shifted to match a like calculated state where there is one. For a bulky precursor that is bonded or reacting on an insulator's layer, that shift instead comes from fits of ours to how tightly its structure is held, made on about 4,000 calculated states. With each face left out in turn, they miss those states' thermal part by 5% on average (about threefold in a rate at 250 °C). They're less sure in the most crowded states, and at a top that is no saddle. On a conductor's layer the same fits are used, and are less sure, since they were made on insulators. They're corrected there by half of their mean miss on the clean face, for that precursor or else for others. Every site is taken to cover 0.2 nm², to match the calculated one, to ignore its neighbours and to trap each molecule that strikes it while it's empty. Desorption follows from that by detailed balance. “At once” marks a constant over kT/h, about 10¹³ s⁻¹, where this theory fails and no spread is given. A reaction's rate is how fast an unreacted site is converted for good, if that were its only reaction. A product can fall back until its by-product leaves, or until a further step uses it up, which is assumed to take a second. Only the time that a site spends unreacted is counted, so a rate can exceed that step's. A layer's group that leaves as a molecule counts as lost only once it's in the gas. An H atom that splits off an arriving molecule on a metal is assumed not to return. The rate includes the wait for a molecule, so it can't exceed the collisions, and methods that all reach that limit may still differ on the barrier. Tunnelling, other conformers and a weakly bound molecule's free gliding are left out, so the spread isn't the whole error. These are single steps on an ideal face, and not rates of growth.", "celsius": [150, 250, 350], "pressures_Pa": {"precursor": 10, "inhibitor": 100, "co-reactant": 100}}, "surfaces": {"TiN(100)": {"is": "bare TiN(100)", "work_function_eV": {"r²SCAN+rVV10": 2.79}}, "SiO₂": {"is": "amorphous SiO₂ with 4.1 OH per nm²", "note": "This is one patch of 1.5 nm² of one glass, whose sites differ from each other and from other patches'. It has strained small rings, and hollows about 5 Å deep.", "slab's_band_edges_from_the_vacuum_eV": {"r²SCAN+rVV10": {"highest_filled": -8.15, "lowest_empty": -1.93}, "HSE06-D3(BJ)": {"highest_filled": -9.09, "lowest_empty": -1.75}}}}, "precursor_on_the_clean_surfaces": {"TiN(100)": {"cell": "1.16 nm², 104 atoms before the gas, 3×3 k-points and 510 eV", "doubts": ["Some of these results are doubtful; see the notes after them."], "whole_molecule": {"held_by": "1 bond between its Ni and the face's N and 1 bond between its C and the face's Ti", "shortest_distances_Å": {"its Ni to the face's N": 1.82, "its C to the face's Ti": 2.61}, "its_most_stretched_bond": "Ni–C, by 107%", "bader_charge_of_the_bound_molecule_e": -0.89, "binding_energy_eV": {"r²SCAN+rVV10": -1.81, "rev-vdW-DF2": -1.93, "optB88-vdW": -2.13, "spread": "0.32 eV (18%)"}, "vibrations": "calculated"}, "fastest_reaction_by_r²SCAN+rVV10_at_250_C": {"equation": "NiCp₂ → Ni(C₅H₅)* + C₅H₅*", "doubts": ["Some of these results are doubtful; see the notes after them."], "sort": "scission of its Ni–C₅H₅ bond", "lengths_at_its_top_Å": {"Ni–C, parting": 3.18}, "bader_charge_of_the_gas's_atoms_at_its_end_e": -0.87, "reaction_energy_eV": {"r²SCAN+rVV10": -3.02, "rev-vdW-DF2": -3.05, "optB88-vdW": -3.22, "spread": "0.20 eV (7%)"}, "vibrations": "calculated and estimated", "log10_prefactor_per_second_at_250_C": 13.1, "notes_on_the_results": {"doubts": ["A constrained structure stands in for its transition state, so its rate is rough."]}}, "other_reactions": [{"equation": "NiCp₂ → C₁₀H₉Ni* + H*, by C–H scission, with the H going to the face's N", "doubts": ["Some of these results are doubtful; see the notes after them."], "r²SCAN+rVV10": {"reaction_energy_eV": -1.13}, "notes_on_the_results": {"doubts": ["At 250 °C its product mostly falls back.", "Another proposed path, which might be lower, came to nothing in DFT."]}}], "notes_on_the_results": {"doubts": ["The bound molecule has a bond far longer than in the gas (Ni–C, by 107%), so it's only loosely called whole. Its binding, and the barriers that count from it, are those of a molecule that has already opened or partly come apart."]}}, "SiO₂": {"cell": "1.45 nm², 101 atoms before the gas, 1×1 k-points and 540 eV", "whole_molecule": {"held_by": "no bond or hydrogen bond, going by distances", "shortest_distances_Å": {"its C to the face's H": 2.17}, "bader_charge_of_the_bound_molecule_e": 0.06, "binding_energy_eV": {"r²SCAN+rVV10": -0.85, "rev-vdW-DF2": -0.77, "optB88-vdW": -1.04, "HSE06-D3(BJ)": -0.94, "ωB97M-V": -0.88, "spread": "0.27 eV (32%)"}, "vibrations": "calculated", "desorption": {"log10_prefactor_per_second_at_250_C": 16.3, "log10_rate_constant_per_second": {"r²SCAN+rVV10": [7.5, 9.2, 10.3], "rev-vdW-DF2": [8.5, 10.0, 11.0], "optB88-vdW": [7.4, 8.8], "HSE06-D3(BJ)": [6.5, 8.4, 9.7], "ωB97M-V": [7.2, 8.9, 10.1]}}}, "fastest_reaction_by_r²SCAN+rVV10_at_250_C": {"equation": "O–H* + NiCp₂ → O–Ni(C₅H₅)* + CpH", "sort": "exchange of its C₅H₅ with the face's O–H", "lengths_at_its_top_Å": {"O–H, parting": 1.32, "H–C, forming": 1.31, "Ni–O, forming": 1.97}, "reaction_energy_with_the_by_product_in_the_gas_eV": {"r²SCAN+rVV10": 0.47, "rev-vdW-DF2": 0.4, "optB88-vdW": 0.2, "HSE06-D3(BJ)": 0.28, "spread": "0.27 eV (57%)"}, "the_same_with_the_product_settled_to_a_lower_form_which_the_rates_do_not_use_eV": {"r²SCAN+rVV10": 0.27, "rev-vdW-DF2": 0.2, "optB88-vdW": -0.03, "HSE06-D3(BJ)": 0.05, "spread": "0.30 eV (111%)"}, "desorption_barrier_of_the_by_product_eV": {"r²SCAN+rVV10": 0.8, "rev-vdW-DF2": 0.71, "optB88-vdW": 0.88, "HSE06-D3(BJ)": 0.71, "spread": "0.17 eV (21%)"}, "vibrations": "calculated", "log10_prefactor_per_second_at_250_C": 12.4}}}, "inhibitor_on_the_clean_surfaces": {"TiN(100)": {"cell": "1.16 nm², 104 atoms before the gas, 3×3 k-points and 510 eV", "whole_molecule": {"held_by": "1 bond between its S and the face's Ti", "shortest_distances_Å": {"its S to the face's Ti": 2.68}, "bader_charge_of_the_bound_molecule_e": -0.04, "binding_energy_eV": {"r²SCAN+rVV10": -1.06, "rev-vdW-DF2": -0.93, "optB88-vdW": -1.07, "spread": "0.14 eV (13%)"}, "vibrations": "calculated", "desorption": {"log10_prefactor_per_second_at_250_C": 17.6, "log10_rate_constant_per_second": {"r²SCAN+rVV10": [6.0, 8.3, 9.8], "rev-vdW-DF2": [7.6, 9.6, 10.8], "optB88-vdW": [5.9, 8.2, 9.7], "spread": [1.7, 1.4, 1.1]}}}, "fastest_reaction_by_r²SCAN+rVV10_at_250_C": {"equation": "BuSH → SBu* + H*, by S–H scission, with the H going to the face's N", "doubts": ["Some of these results are doubtful; see the notes after them."], "sort": "scission of its S–H bond at the face's N", "lengths_at_its_top_Å": {"S–H, parting": 1.55, "H–N, forming": 1.45}, "bader_charge_of_the_gas's_atoms_at_its_end_e": -0.27, "vibrations": "calculated and estimated", "log10_prefactor_per_second_at_250_C": 13.4, "notes_on_the_results": {"doubts": ["By r²SCAN+rVV10 at 250 °C its H could return within a second, so its rate holds only if that H is carried off."]}}, "other_reactions": [{"equation": "BuSH → SBu* + H*, by S–H scission, on the face's metal atoms"}, {"equation": "BuSH → SH* + C₄H₉*"}]}, "SiO₂": {"cell": "1.45 nm², 101 atoms before the gas, 1×1 k-points and 540 eV", "whole_molecule": {"held_by": "2 hydrogen bonds between its S and the face's H", "shortest_distances_Å": {"its S to the face's H": 2.17}, "bader_charge_of_the_bound_molecule_e": 0.09, "binding_energy_eV": {"r²SCAN+rVV10": -0.94, "rev-vdW-DF2": -0.9, "optB88-vdW": -1.14, "HSE06-D3(BJ)": -1.03, "ωB97M-V": -0.94, "spread": "0.24 eV (26%)"}, "vibrations": "calculated", "desorption": {"log10_prefactor_per_second_at_250_C": 17.4, "log10_rate_constant_per_second": {"r²SCAN+rVV10": [7.6, 9.5, 10.8], "rev-vdW-DF2": [8.1, 9.9, 11.1], "optB88-vdW": [5.2, 7.5, 9.1], "HSE06-D3(BJ)": [6.5, 8.6, 10.0], "ωB97M-V": [7.6, 9.5, 10.8], "spread": [2.9, 2.4, 2.0]}}}, "fastest_reaction_by_r²SCAN+rVV10_at_250_C": {"equation": "OH* + BuSH → SBu* + H₂O", "sort": "condensation of its S–H with the face's O–H group", "lengths_at_its_top_Å": {"S–H, parting": 1.68, "Si–O, parting": 1.74, "H–O, forming": 1.16, "Si–S, forming": 2.47}, "desorption_barrier_of_the_by_product_eV": {"r²SCAN+rVV10": 0.2, "rev-vdW-DF2": 0.06, "optB88-vdW": 0.13, "HSE06-D3(BJ)": 0.06, "ωB97M-V": 0.17, "spread": "0.14 eV (70%)"}, "vibrations": "calculated", "log10_prefactor_per_second_at_250_C": 11.9}, "other_reactions": [{"equation": "BuSH → SBu* + H*, by S–H scission, opening one of the face's Si–O bonds", "notes_on_the_results": {"doubts": ["At 250 °C its product mostly falls back.", "A path with a saddle 0.12 eV lower was passed over, for its poorer product or its other stages."]}}]}}, "inhibitor_layers": {"TiN(100)": {"form": "a layer of C₄H₉S from BuSH, held by S–Ti bonds (BuSH → C₄H₉S* + ½ H₂)", "doubts": ["Some of these results are doubtful; see the notes after them."], "molecules_in_the_cell": 10, "molecules_per_nm2": 5.6, "height_Å": 7.6, "bonds_to_the_face": {"S–Ti": {"for_each_molecule": 1.8, "mean_Å": 2.59}}, "share_of_the_face_hidden_from_above": 1.0, "widest_opening_from_above_Å": 0.1, "widest_opening_with_one_missing_Å": 0.3, "energy_of_adding_the_first_eV": {"r²SCAN+rVV10": -1.57, "rev-vdW-DF2": -1.33, "optB88-vdW": -1.49, "spread": "0.24 eV (15%)"}, "loss_by_heat": {"equation": "C₄H₉S* → C₄H₉* + S*", "doubts": ["Like thiolates on this face pass their alkyl to a neighbour's S, over far lower tops. No such path was calculated here, so the layer may go sooner than this.", "Some of these results are doubtful; see the notes after them."], "reaction_energy_eV": {"r²SCAN+rVV10": 2.25, "rev-vdW-DF2": 2.47, "optB88-vdW": 2.38, "spread": "0.22 eV (10%)"}, "vibrations": "calculated and estimated", "notes_on_the_results": {"doubts": ["By r²SCAN+rVV10 at 250 °C its product mostly falls back, so its rate of crossing is an upper limit on its decomposing by this path.", "A stretch of its way has no located saddle, and a higher one may lie there.", "In C₄H₉S* → C₄H₉* + S* nothing was followed to the gas. Its products lie where the path ended, which may be far above their lowest places. So the molecule may decompose nearly as fast as it crosses that top.", "The layer is crowded, in that its weakest molecule gains up to 0.6 eV less than a lone one in r²SCAN+rVV10. Any one molecule's loss can relieve that, so a fast loss may only thin the layer."]}}, "loss_by_H₂": {"equation": "C₄H₉S* + H₂ → BuSH + H* (one of its paths)", "doubts": ["Some of these results are doubtful; see the notes after them."], "vibrations": "calculated", "notes_on_the_results": {"doubts": ["A stretch of its way has no located saddle, and a higher one may lie there.", "This is of H₂'s binding. No bound state of the whole molecule was found.", "The layer is crowded, in that its weakest molecule gains up to 0.6 eV less than a lone one in r²SCAN+rVV10. Any one molecule's loss can relieve that, so a fast loss may only thin the layer."]}}, "notes_on_the_results": {"doubts": ["The program warned of the cell with 8 molecules (density in vacuum).", "The program warned of the cell with 10 molecules (density in vacuum).", "The program warned of the cell with 11 molecules (density in vacuum)."]}}, "SiO₂": {"form": "a layer of C₄H₉S from BuSH, held by S–Si bonds, in place of some of the face's OH (BuSH + OH* → C₄H₉S* + H₂O)", "molecules_in_the_cell": 5, "molecules_per_nm2": 3.4, "height_Å": 3.5, "bonds_to_the_face": {"S–Si": {"for_each_molecule": 1.0, "mean_Å": 2.11}}, "share_of_the_face_hidden_from_above": 0.94, "widest_opening_from_above_Å": 1.6, "widest_opening_with_one_missing_Å": 2.4, "face's_protons_left_in_the_cell": {"O–H": 1}, "energy_of_adding_the_first_eV": {"r²SCAN+rVV10": 0.24, "rev-vdW-DF2": 0.19, "optB88-vdW": 0.06, "HSE06-D3(BJ)": 0.06, "ωB97M-V": 0.2, "spread": "0.18 eV (75%)"}, "notes_on_the_results": {"doubts": ["By r²SCAN+rVV10 this form wouldn't be taken up in 100 s at 100 Pa and then stay for a second, between 100 and 300 °C, so the layer may not form.", "At 200 °C, with the inhibitor at 100 Pa and what it gives off at 0.1 Pa, this layer's free energy is about 1.7 eV a cell above that of the clean face, by r²SCAN+rVV10 and a lone molecule's thermal terms. So it would fill only with more of the inhibitor, or less of that gas."]}}}, "precursor_on_a_full_layer": {"TiN(100)": {"cell": "1.78 nm², with 300 atoms in the slab and its layer, 2×2 k-points and a cutoff of 510 eV", "not_searched": ["The clean face's reaction NiCp₂ → C₁₀H₉Ni* + H*, by C–H scission, with the H going to the face's N wasn't searched here."], "whole_molecule": {"held_by": "no bond or hydrogen bond, going by distances", "shortest_distances_Å": {"its H to an inhibitor's H": 2.28}, "height_of_its_Ni_above_the_undisturbed_layer's_highest_heavy_atom_Å": 3.6, "bader_charge_of_the_bound_molecule_e": 0.01, "binding_energy_eV": {"r²SCAN+rVV10": -0.4, "rev-vdW-DF2": -0.35, "optB88-vdW": -0.54, "spread": "0.19 eV (48%)"}, "vibrations": "estimated", "desorption": {"log10_rate_constant_per_second": {"r²SCAN+rVV10": ["at once", "at once", "at once"], "rev-vdW-DF2": ["at once", "at once", "at once"], "optB88-vdW": [11.6, 12.6, "at once"]}}}, "notes_on_the_results": {"doubts": ["The search met a form of the layer that lies 0.61 eV below the one that it was given, and its energies count from that."]}}, "SiO₂": "It wasn't calculated, since this layer isn't shown to stay at any of these temperatures, by any of the methods."}, "precursor_on_a_layer_with_one_molecule_missing": {"TiN(100)": {"cell": "1.78 nm², with 286 atoms in the slab and its layer, 2×2 k-points and a cutoff of 510 eV", "not_searched": ["The clean face's reaction NiCp₂ → C₁₀H₉Ni* + H*, by C–H scission, with the H going to the face's N wasn't searched here."], "whole_molecule": {"held_by": "no bond or hydrogen bond, going by distances", "shortest_distances_Å": {"its H to an inhibitor's H": 2.19}, "height_of_its_Ni_above_the_undisturbed_layer's_highest_heavy_atom_Å": 2.1, "bader_charge_of_the_bound_molecule_e": 0.02, "binding_energy_eV": {"r²SCAN+rVV10": -0.49, "rev-vdW-DF2": -0.41, "optB88-vdW": -0.65, "spread": "0.24 eV (49%)"}, "vibrations": "estimated", "desorption": {"log10_rate_constant_per_second": {"r²SCAN+rVV10": [12.2, "at once", "at once"], "rev-vdW-DF2": ["at once", "at once", "at once"], "optB88-vdW": [10.3, 11.5, 12.3]}}}, "notes_on_the_results": {"doubts": ["The search met a form of the layer that lies 0.19 eV below the one that it was given, and its energies count from that."]}}, "SiO₂": "It wasn't calculated, since this layer isn't shown to stay at any of these temperatures, by any of the methods."}, "comparison": {"about": "These are calculated steps on ideal slabs, and no forecast of whether or where a film grows, even where the methods agree. A rule that we built on such steps called 22 of 50 published cases of selective deposition rightly (44%), where always saying “no selectivity” gets 25. What follows comes from the same states as the rates above. The precursor's uptake is how often an empty site gains it for at least a second. Where the bound molecule stays that long, every collision is assumed to count, less any that a calculated saddle before that state turns back. Otherwise it's the collisions times the chance of its likeliest reaction that leaves its central atom there. It has a range where a product can fall back or carry that atom off, or where the whole molecule, if it ignored its neighbours, would fill most sites but leaves within a second, as the further step that uses that state up takes a second or no time. Where r²SCAN+rVV10 has a by-product leave within that second, its calculated exit is the further step, and gives no range. By our own criterion the inhibitor stays where a lone molecule takes the layer's form within 100 s at 100 Pa, and then can't return to the gas within a second. A form that loses an H to a metal, or an acidic one to a bare metallic nitride's N or a metal's adsorbed O (whose hop to the metal is assumed), stays instead unless it's over 0.2 eV uphill in free energy, with that H adsorbed or gone as H₂ at 0.1 Pa, and always where we lack the H's energy. The layer is then taken to be complete, unless heat removes one of its molecules, or takes one over the top of a scission on a metal (other than a β hydrogen's), within a second, which may only thin it, and the precursor then has no rate. Nor has it where a form that wouldn't last crosses such a top, or loses one of two fragments other than H, sooner than it returns to the gas. Otherwise, where no form stays the surface is taken to be clean, though a few molecules may still break there, and where only another form does, whose layer wasn't calculated, the precursor has no rate. A layer is full by our own cut-off on what a further molecule gains, and a missing molecule's site is as it was before the inhibitor came. Further bonds, cross-links and reactions of a molecule's leftover ligands are left out, and only a few sorts of loss were searched. A form that has given off a by-product is assumed not to return, though on a hydroxylated oxide it might, by taking a neighbouring OH's proton.", "the_inhibitor's_fate": {"TiN(100)": {"note": "These leave out a possible way of decomposing, which wasn't searched.", "r²SCAN+rVV10": ["stays", "stays", "stays"], "rev-vdW-DF2": ["stays", "stays", "stays"], "optB88-vdW": ["stays", "stays", "stays"]}, "SiO₂": {"r²SCAN+rVV10": ["reacts too slowly to stay", "reacts too slowly to stay", "reacts too slowly to stay"], "rev-vdW-DF2": ["reacts too slowly to stay", "reacts too slowly to stay", "reacts too slowly to stay"], "optB88-vdW": ["reacts too slowly to stay", "reacts too slowly to stay", "reacts too slowly to stay"], "HSE06-D3(BJ)": ["reacts too slowly to stay", "reacts too slowly to stay", "reacts too slowly to stay"], "ωB97M-V": ["reacts too slowly to stay", "reacts too slowly to stay", "reacts too slowly to stay"]}}, "log10_of_the_precursor's_uptake_on_TiN(100)_over_that_on_SiO₂": {"without the inhibitor": {"r²SCAN+rVV10": [6.2, 5.8], "rev-vdW-DF2": [7.0, 6.4, 6.0], "optB88-vdW": [3.7, 3.7, 3.7]}}, "at_250_C": {"the inhibitor": "By r²SCAN+rVV10, on TiN(100) the inhibitor stays, and on SiO₂ it reacts too slowly to stay. On TiN(100) the layer's form lasts only if the H that it loses is carried off. On TiN(100) the layer may decompose far sooner than calculated, by a scission that wasn't searched.", "without the inhibitor": "By r²SCAN+rVV10, on TiN(100) the precursor binds by 1.8 eV and stays, and is assumed to be taken up at every collision, which is an upper limit, as any barrier on its way in is left out. On TiN(100) its bound state already has a bond far longer than in the gas, and so is partly reacted. On SiO₂ the precursor is taken up by reacting (O–H* + NiCp₂ → O–Ni(C₅H₅)* + CpH), at about 10^-2 s⁻¹. Its calculated uptake is at least tenfold faster on TiN(100) by all 3 methods. It's over 1 s⁻¹ on both by optB88-vdW."}}, "run_times": {"about": "Measured hours of all the calculations that this pair draws on, most of which other records share. A card is a GPU.", "programs": ["dft", "dft", "PET-MAD-S 1.6.0", "simple-dftd3 1.7"], "r²SCAN+rVV10": {"core_hours": 3022.98}, "rev-vdW-DF2": {"core_hours": 157.12}, "optB88-vdW": {"core_hours": 195.52}, "HSE06-D3(BJ)": {"core_hours": 18.01, "card_hours": 0.09}, "ωB97M-V": {"core_hours": 15.22, "card_hours": 0.16}, "searches, and other runs": {"core_hours": 962.46, "card_hours": 0.23}}}